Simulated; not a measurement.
{"formula": "Ag2Mg2TeO6", "space_group": "C2/m", "property": "large polarons", "method": {"name": "r²SCAN, by Fröhlich's model and Feynman's solution of it, from the band masses, the Born charges and the vibrations at Γ", "program": "dft", "known_error": "In our tests on six simple semiconductors and halides, the electrons' coupling lay within 20% of the value that follows from measurements in five (listed by Devreese, arXiv:cond-mat/0004497) and was half of it in CuCl (whose measured phonon we took from memory), and holes, edges of d or f bands and compounds of Pb, Bi or Po weren't tested."}, "notes": ["Spin–orbit coupling is left out. Where an edge is made of the levels of Te, other than s levels, it can change that carrier's mass severalfold, and the other values change with the mass.", "Masses are in electron masses, at the polar phonons' energy from each band edge, and α is the Fröhlich coupling. The model leaves out short-range forces, which can trap a carrier whatever its α.", "Here k is in the reciprocal vectors of the cell that is given.", "The remaining notes are on the crystal's structure and ground state.", "r²SCAN puts Cu's and Ag's filled d levels too high, so such a compound's gap is typically 0.8 to 1.5 eV too narrow, and can close."], "caution": "Some of these results are doubtful; see the notes after them.", "structure": {"cell": {"a": 5.293, "b": 9.196, "c": 6.321, "beta": 99.27}, "sites": [["Ag", "4g", 0, 0.1628, 0], ["Mg", "4h", 0, 0.3368, 0.5], ["Te", "2c", 0, 0, 0.5], ["O", "4i", 0.3354, 0, 0.6591], ["O", "8j", 0.1211, 0.1581, 0.3338]], "relaxed_in": "r²SCAN", "starting_structure": "a calculated one from the Alexandria database"}, "values": {"electron_frohlich_coupling": 1.42, "electron_polaron_binding_meV": 90, "electron_polaron_mass_m_e": 0.68, "hole_frohlich_coupling": 2.79, "hole_polaron_binding_meV": 182, "hole_polaron_mass_m_e": 4.0, "mean_longitudinal_polar_phonon_meV": 62}, "ground_state": {"method": "r²SCAN", "program": "dft", "energy_above_hull_meV_per_atom": 17, "magnetic_order": "none"}, "notes_on_the_results": {"notes": ["ε∞ is 3.65 and ε₀ is 6.77, and 1/ε∞ − 1/ε₀, as a mean over directions, is 0.125. The longitudinal polar modes that screen most lie between 46 and 90 meV.", "Electrons, at Γ: the conductivity mass is 0.53, and α uses ⟨√m⟩² = 0.53. Summed over the polar modes, α is 1.42, and with a mean phonon of 62 meV the length √(ħ/2mω) is 10.8 Å. The polaron is bound by 89.7 meV, and its mass is 0.68.", "Holes, at the zone-boundary point k = (0, 0, 0.5): the conductivity mass is 1.9, and α uses ⟨√m⟩² = 2.2. Summed over the polar modes, α is 2.79, and with a mean phonon of 63 meV the length √(ħ/2mω) is 5.3 Å. The polaron is bound by 182 meV, and its mass is 4.0. With the band's anisotropy, the coupling is taken to add to the polaron's mass as α = 3.48 would in a round band. By direction and band, the masses run from about 0.96 to 7.0 or more, so one mass stands for them only roughly. So heavy a carrier, with so short a length, may really be a small polaron, which this model doesn't describe."]}, "run_times": {"this_property": ["r²SCAN DFPT Γ-point phonons, permittivity and Born charges with their ground state (11 atoms, 100 k-points, further k-points of its own for the field's response): 41 s on 16 vCPUs (AMD EPYC).", "r²SCAN single point with band energies, 2 runs (11 atoms, 75 k-points, bands at 105 k-points): 13 to 16 s each on 4 vCPUs (AMD EPYC).", "Together these used 13 vCPU-minutes."]}}